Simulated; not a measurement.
{"formula": "Cu2V2O7", "space_group": "C2/c", "property": "dielectric response", "method": {"name": "r²SCAN finite displacements for the vibrations and the Born charges, by forces and Berry phases, and HSE06 perturbation theory for the electronic permittivity, at 0 K, in its magnetic order", "program": "dft", "known_error": "In our tests of this method on magnetic insulators in which HSE06 gave a value, most of them with a U, the electronic permittivity was typically 5% from the measured one (12 crystals, whose mean errors reached 10%), and the static one typically 7% (15, many measured at room temperature, whose mean errors reached 21%)."}, "notes": ["Perturbation theory here doesn't take r²SCAN with spin, so the electronic permittivity is HSE06's, on the same structure.", "The indices and the reflectance, at normal incidence, hold well below the gap and above the vibrations, and the polarisability is by Clausius and Mossotti's relation. A single permittivity is a mean over directions, and the single index and the reflectance follow from the mean electronic permittivity. The principal indices are listed lowest first, and the birefringence is their spread.", "Tensors have x along a and y in the plane of a and b, and a Born tensor is that of the atom at its site's listed position, with a row for each direction of the field. An element's sites are numbered in the structure's order.", "The listed frequencies are harmonic, at Γ and transverse, with each degenerate set given once. Stability away from Γ wasn't calculated.", "The remaining notes are on the crystal's structure and ground state.", "r²SCAN can choose the wrong magnetic order, or give one to a crystal that really has none."], "caution": "Some of these results are doubtful; see the notes after them.", "structure": {"cell": {"a": 7.75, "b": 7.951, "c": 10.087, "beta": 109.86}, "sites": [["Cu", "8f", 0.1889, 0.0714, 0.4856], ["V", "8f", 0.2211, 0.2797, 0.7861], ["O", "4e", 0, 0.6307, 0.25], ["O", "8f", 0.1237, 0.0903, 0.1023], ["O", "8f", 0.2741, 0.405, 0.1371], ["O", "8f", 0.2394, 0.2512, 0.3731]], "relaxed_in": "r²SCAN", "starting_structure": "a calculated one from the Materials Project"}, "values": {"static_permittivity": 8.33, "electronic_permittivity": 4.11, "ionic_permittivity": 4.23, "refractive_index": 2.03, "principal_refractive_indices": [1.906, 2.053, 2.116], "birefringence": 0.21, "reflectance_below_the_gap": 0.115, "electronic_polarisability_Å3_per_formula_unit": 17.8, "static_permittivity_tensor": [[8.9, 0, 1.29], [0, 7.1, 0], [1.29, 0, 8.99]], "electronic_permittivity_tensor": [[3.7, 0, -0.23], [0, 4.22, 0], [-0.23, 0, 4.41]], "born_charges_e": [{"site": "Cu", "mean": 2.25, "tensor": [[1.66, 0.03, -0.24], [0, 2.6, 0.08], [-0.35, -0.06, 2.49]]}, {"site": "V", "mean": 4.45, "tensor": [[4.58, -0.45, -0.17], [0.88, 4.09, 0.29], [0.14, 0.27, 4.69]]}, {"site": "O1", "mean": -2.15, "tensor": [[-5.01, 0, -1.06], [0, -0.72, 0], [-1.22, 0, -0.72]]}, {"site": "O2", "mean": -1.92, "tensor": [[-1.48, -0.49, -0.74], [-0.93, -2.22, -1.51], [-0.83, -1.54, -2.07]]}, {"site": "O3", "mean": -1.65, "tensor": [[-0.8, -0.31, 0.26], [-0.44, -2.89, 1.18], [0.28, 1.28, -1.28]]}, {"site": "O4", "mean": -2.05, "tensor": [[-1.46, 0.15, 1.42], [-0.03, -1.23, -0.25], [1.37, -0.35, -3.47]]}], "infrared_active_frequencies_cm-1": [65, 79, 88, 116, 154, 182, 202, 213, 219, 244, 257, 278, 297, 302, 327, 354, 358, 376, 420, 422, 500, 503, 574, 670, 726, 755, 833, 836, 937, 950], "permittivity_that_each_adds": [0.0, 0.82, 0.02, 0.08, 0.33, 0.11, 0.0, 0.17, 0.02, 0.01, 0.01, 0.02, 0.16, 0.03, 0.06, 0.0, 0.12, 0.04, 0.04, 0.07, 0.01, 0.09, 0.01, 0.78, 0.03, 0.7, 0.25, 0.01, 0.15, 0.06], "other_optical_frequencies_cm-1": [81, 82, 91, 101, 117, 117, 146, 165, 179, 198, 221, 222, 255, 262, 271, 298, 306, 349, 357, 370, 378, 402, 410, 454, 485, 572, 708, 790, 845, 854, 885, 931, 967], "highest_polar_longitudinal_frequency_cm-1": 1020}, "measured": ["Measured: refractive index 2.055 (β, at 589 nm)."], "ground_state": {"method": "r²SCAN", "program": "dft", "energy_above_hull_meV_per_atom": 0, "magnetic_order": "antiferromagnetic"}, "notes_on_the_results": {"notes": ["Of the 4.23 that the ions add to the mean permittivity, 0.82 comes from the vibration at 79 cm⁻¹ (kinetic energy 66% O and 26% Cu), 0.78 from that at 670 cm⁻¹ (74% O and 26% V) and 0.70 from that at 755 cm⁻¹ (69% O and 31% V). The polar vibrations' mean frequency, weighted by what each adds and taken over inverse squares, is 157 cm⁻¹.", "The lowest optical vibration's kinetic energy is 80% O and 16% V, and the highest one's 81% O and 19% V.", "Where the gap without exact exchange is narrow or closed, as it is here, HSE06's electronic permittivity can be far off.", "The structure's symmetry forbids piezoelectricity.", "For comparison, the crystal was relaxed again and calculated wholly in PBEsol, with a U of 7 eV on Cu and 2.4 eV on V. Its volume there is 1.1% larger. Its gap on the k-mesh is then 1.83 eV. That gives a mean electronic permittivity of 4.86 and a static one of 9.63, with the lowest vibration at 63 cm⁻¹. That relaxation, and any run in PBEsol with phonons or Berry phases, count in this record's times, but not in its values.", "The remaining notes are on the crystal's structure and ground state.", "The crystal's relaxation moved far from the starting structure.", "Without a U, the gap in r²SCAN of a compound with moments on an open d shell can be several times too narrow."]}, "run_times": {"this_property": ["r²SCAN finite-difference Γ-point phonons with their ground state (22 atoms, 75 k-points, spin-polarised): 12 min on 16 vCPUs (AMD EPYC).", "r²SCAN single point with Berry-phase polarisation, 35 runs (22 atoms, 196 k-points, spin-polarised): 30 s to 2.8 min each on 16 vCPUs, summing to 57 min.", "HSE06 single point (22 atoms, 32 k-points, spin-polarised): 63 s on 16 vCPUs (AMD EPYC).", "HSE06 DFPT permittivity and Born charges with their ground state (22 atoms, 32 k-points, further k-points of its own for the field's response, spin-polarised): 18 min on 32 vCPUs (Intel Xeon).", "PBEsol+U single point, 4 runs (22 atoms, spin-polarised): from 17 s (24 k-points, light settings) to 33 s (30 k-points) on 4 vCPUs (AMD EPYC), summing to 96 s.", "PBEsol+U single point (22 atoms, 144 k-points, spin-polarised): 28 s on 16 vCPUs (AMD EPYC).", "PBEsol+U search for the lowest filling of the orbitals, 2 runs (22 atoms, 9 k-points, spin-polarised, light settings): 16 to 30 s each on 4 vCPUs (AMD EPYC).", "PBEsol+U relaxation (22 atoms, 30 k-points, spin-polarised, 8 steps): 23 s on 16 vCPUs (AMD EPYC).", "PBEsol+U single point with band energies, 3 runs (22 atoms, 144 k-points, spin-polarised): from 21 s (bands at 10 k-points) to 54 s (bands at 79 k-points) on 16 vCPUs (AMD EPYC), summing to 1.8 min.", "PBEsol+U DFPT Γ-point phonons, permittivity and Born charges with their ground state (22 atoms, 48 k-points, further k-points of its own for the field's response, spin-polarised): 4.7 min on 16 vCPUs (Intel Xeon).", "Together these used 30 vCPU-hours."]}}